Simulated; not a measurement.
{"formula": "Y2Fe14B", "space_group": "P4_2/mnm", "property": "a calculation that gave no result", "of": "relaxed structure and ground state", "method": {"name": "r²SCAN", "program": "VASP 6.6.1", "in_general": "The crystal is relaxed with density functional theory in VASP, a plane-wave PAW code, using r²SCAN, a meta-GGA functional, with spin. DFT starts from a learned potential's guess (PET-MAD or PET-OMat) where that lies near the starting structure, and from the starting structure too where the guess goes far. A few collinear magnetic orders are tried wherever a moment survives, and the relaxation keeps the starting symmetry unless such an order lowers it. All this is at 0 K, for perfectly ordered crystals, without zero-point energy, spin–orbit coupling, a Hubbard U or long-range dispersion forces. VASP gives the energies, forces and stresses, and our own optimiser moves the atoms and the cell, with the stress corrected for the finite cutoff."}, "notes": ["Its times may leave out other runs that it had begun."], "structure": {"relaxed_in": null, "starting_structure": "a measured one from the Crystallography Open Database", "before_relaxation": {"space_group": "P4_2/mnm", "cell": {"a": 8.758, "c": 12.005}, "sites": [["Y", "4f", 0.143, 0.143, 0], ["Y", "4g", 0.27, 0.73, 0], ["Fe", "4c", 0, 0.5, 0], ["Fe", "4e", 0, 0, 0.385], ["Fe", "8j", 0.182, 0.182, 0.254], ["Fe", "8j", 0.402, 0.402, 0.295], ["Fe", "16k", 0.037, 0.64, 0.176], ["Fe", "16k", 0.067, 0.724, 0.372], ["B", "4f", 0.377, 0.377, 0]]}}, "notes_on_the_results": {"notes": ["It was stopped before it finished."]}, "run_times": {"this_calculation": ["The learned potential PET-OMat, first guess at the structure, which DFT may not use (68 atoms): 11 s on 4 vCPUs (AMD EPYC).", "VASP, r²SCAN single point, 9 runs (68 atoms, light settings): from 53 min (8 k-points, spin-polarised) to 5.3 h (36 k-points, spin-polarised) on 16 vCPUs, summing to 26 h.", "VASP, r²SCAN single point (68 atoms, 64 k-points, spin-polarised): 3.7 h on 32 vCPUs (AMD EPYC).", "The learned potential PET-OMat, finite-difference Hessian to precondition DFT's relaxation, 2 runs (68 atoms): 11 to 15 s each on 4 vCPUs.", "VASP, r²SCAN relaxation (68 atoms, 36 k-points, spin-polarised, 5 steps): 9.8 h on 32 vCPUs (AMD EPYC).", "VASP, r²SCAN single point, unfinished, 7 runs (68 atoms, 36 k-points, spin-polarised, light settings): 6.0 h each on 16 vCPUs, summing to 42 h.", "VASP, r²SCAN single point, unfinished (68 atoms, 64 k-points, spin-polarised): 10 h on 32 vCPUs (AMD EPYC).", "VASP, r²SCAN relaxation, unfinished (68 atoms, 36 k-points, spin-polarised): 5.0 h on 32 vCPUs (AMD EPYC).", "VASP, r²SCAN single point with band energies, unfinished (68 atoms, 64 k-points, spin-polarised): 10 h on 32 vCPUs (AMD EPYC).", "Together these used 2327 vCPU-hours."]}}